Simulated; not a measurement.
{"formula": "NaH5P2O6", "space_group": "Cc", "property": "orbital make-up of the electronic states", "method": {"name": "r²SCAN, with Löwdin's projections of the states", "program": "our DFT code", "known_error": "In our tests on 61 crystals, our DFT code and VASP agreed within 0.05 eV on a centre and 1 point on a share nine times in ten, but another choice of orbitals often changes a share by 10 to 60% of itself, and typically moves a centre by 0.1 eV, or by 0.3 for an early metal's d and 0.7 for a metal's p."}, "notes": ["Our DFT code projects the states on free atoms' orbitals, made orthogonal by Löwdin's method, and our own script averages over energy, so counts and shares are approximate.", "A shell's centre is the mean energy of the middle 80% of its filled states, over all its element's atoms, and its marks are the means around their 10% and 90% points. Its count includes its share of the bonds, so a formally empty shell has one too.", "What a shell has below the lowest energy that is counted, as in the 2s bands of N, O and F, is left out, so its count can be short.", "Energies are from the valence-band top, and states are counted down to −12 eV. A shell may have gaps between its marks, so its centre is a mean and needn't be a level. Weight in a distant band can pull a mark far out, and the centre too.", "The shares of the highest filled and the lowest empty state are means over any states that are degenerate with them. Those within 0.3 eV can differ, since a flatter band nearby can outweigh that state.", "The remaining notes are on the crystal's structure and ground state.", "The gap in r²SCAN is typically 20 to 30% too narrow, by our tests."], "caution": "Some of these results are doubtful; see the notes after them.", "structure": {"cell": {"a": 10.233, "b": 5.887, "c": 9.473, "beta": 90.87}, "sites": [["Na", "4a", 0, 0.0253, 0], ["H", "4a", 0.0168, 0.33, 0.7182], ["H", "4a", 0.1657, 0.5068, 0.9435], ["H", "4a", 0.1743, 0.1444, 0.2662], ["H", "4a", 0.3325, 0.0121, 0.0474], ["H", "4a", 0.3427, 0.3218, 0.7622], ["P", "4a", 0.1728, 0.503, 0.0905], ["P", "4a", 0.3373, -0.0054, 0.401], ["O", "4a", 0.0687, 0.3092, 0.6288], ["O", "4a", 0.1309, 0.2715, 0.1417], ["O", "4a", 0.1928, 0.0428, 0.3543], ["O", "4a", 0.3091, 0.4213, 0.6335], ["O", "4a", 0.3735, 0.2534, 0.8613], ["O", "4a", 0.4321, 0.1703, 0.352]], "relaxed_in": "r²SCAN", "starting_structure": "a calculated one from the Materials Project"}, "values": {"filled_shells": {"H 1s": {"electrons_per_atom": 0.6, "centre_eV": -5.15, "lower_mark_eV": -9.4, "upper_mark_eV": -0.8}, "P 3p": {"electrons_per_atom": 1.5, "centre_eV": -5.11, "lower_mark_eV": -8.1, "upper_mark_eV": -2.6}, "O 2p": {"electrons_per_atom": 5.0, "centre_eV": -2.72, "lower_mark_eV": -7.2, "upper_mark_eV": -0.5}}, "shares_within_0.3_eV_of_the_valence_band_top_percent": {"O 2p": 94, "H 1s": 3, "P 3p": 1, "the rest": 2}, "shares_within_0.3_eV_of_the_conduction_band_bottom_percent": {"H 1s": 21, "P 3p": 13, "O 2p": 9, "the rest": 58}, "shares_of_the_highest_filled_state_percent": {"O 2p": 89, "H 1s": 7, "P 3p": 1, "the rest": 3}, "shares_of_the_lowest_empty_state_percent": {"H 1s": 34, "O 2p": 9, "P 3p": 3, "the rest": 53}}, "ground_state": {"method": "r²SCAN", "program": "our DFT code", "energy_above_hull_meV_per_atom": 7, "magnetic_order": "none"}, "notes_on_the_results": {"notes": ["The rest of the states lies in shells that aren't named, such as most elements' outer s, or in no orbital, as between the atoms. At the conduction-band bottom it is so large that the named shells are a poor description. Most metals' empty p shells aren't projected on, so their neighbours' counts and shares take in part of that weight."]}, "run_times": {"this_property": ["Our DFT code, r²SCAN single point with density of states (28 atoms, 75 k-points, 726-point k-mesh for the density of states): 92 s on 16 vCPUs (Intel Xeon)."]}}